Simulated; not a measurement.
{"formula": "MnZrF6", "space_group": "C2/m", "property": "orbital make-up of the electronic states", "method": {"name": "r²SCAN+U+rVV10 (U = 1.7 eV on Mn), with Löwdin's projections of the states", "program": "our DFT code", "known_error": "In our tests on eleven compounds of Cr to Ni, VASP's U, which acts on other orbitals than our DFT code's, gave the d states 1 to 9 points more of the valence edge, in one made the lowest empty state another band's, and moved the d states' centre up by up to 0.4 eV and the anion's p down by up to 0.6 in the five where those were compared, while another choice of orbitals often changes a share by 10 to 60% of itself."}, "notes": ["Our DFT code projects the states on free atoms' orbitals, made orthogonal by Löwdin's method, and our own script averages over energy, so counts and shares are approximate.", "A shell's centre is the mean energy of the middle 80% of its filled states, over all its element's atoms, and its marks are the means around their 10% and 90% points. Its count includes its share of the bonds, so a formally empty shell has one too.", "What a shell has below the lowest energy that is counted, as in the 2s bands of N, O and F, is left out, so its count can be short.", "Energies are from the valence-band top, and states are counted down to −12 eV. A shell may have gaps between its marks, so its centre is a mean and needn't be a level. Weight in a distant band can pull a mark far out, and the centre too.", "The U lowers the filled states of the shell that it acts on and raises the empty ones, so these figures depend on its size.", "The shares of the highest filled and the lowest empty state are means over any states that are degenerate with them. Those within 0.3 eV can differ, since a flatter band nearby can outweigh that state.", "The rest of the states lies in shells that aren't named, such as most elements' outer s, or in no orbital, as between the atoms. Most metals' empty p shells aren't projected on, so their neighbours' counts and shares take in part of that weight.", "The remaining notes are on the crystal's structure and ground state.", "In our tests on five chlorides and bromides, the gap in r²SCAN with a U was up to 1.5 eV too narrow. We have tested no fluoride, whose gap may be several eV too narrow.", "r²SCAN+U+rVV10 can choose the wrong magnetic order, or give one to a crystal that really has none."], "caution": "The crystal's structure or ground state is in some doubt; see the notes after the results.", "structure": {"cell": {"a": 5.243, "b": 8.189, "c": 5.242, "beta": 101.89}, "sites": [["Mn", "2a", 0, 0, 0], ["Zr", "2d", 0, 0.5, 0.5], ["F", "4i", 0.2511, 0, 0.7445], ["F", "8j", 0.2351, 0.3425, 0.7378]], "relaxed_in": "r²SCAN+U+rVV10 (U = 1.7 eV on Mn)", "starting_structure": "a calculated one from the Alexandria database"}, "values": {"filled_shells": {"Mn 3d": {"electrons_per_atom": 5.1, "centre_eV": -1.71, "lower_mark_eV": -5.0, "upper_mark_eV": -0.3}, "Zr 4d": {"electrons_per_atom": 1.5, "centre_eV": -5.29, "lower_mark_eV": -6.2, "upper_mark_eV": -4.0}, "F 2p": {"electrons_per_atom": 5.6, "centre_eV": -4.23, "lower_mark_eV": -5.7, "upper_mark_eV": -3.1}}, "shares_within_0.3_eV_of_the_valence_band_top_percent": {"Mn 3d": 72, "F 2p": 23, "Zr 4d": 2, "the rest": 3}, "shares_within_0.3_eV_of_the_conduction_band_bottom_percent": {"Zr 4d": 80, "F 2p": 11, "Mn 3d": 3, "the rest": 7}, "shares_of_the_highest_filled_state_percent": {"Mn 3d": 70, "F 2p": 28, "the rest": 2}, "shares_of_the_lowest_empty_state_percent": {"Zr 4d": 79, "F 2p": 8, "Mn 3d": 6, "the rest": 7}, "other_spins_edge_below_the_valence_band_top_eV": 2.85, "other_spins_edge_above_the_conduction_band_bottom_eV": 0.06, "top_and_bottom_have_opposite_spins": true}, "ground_state": {"method": "r²SCAN+U+rVV10", "program": "our DFT code", "energy_above_hull_meV_per_atom": 98, "magnetic_order": "ferromagnetic", "kind_of_order_is_decided_in_this_method": false}, "notes_on_the_results": {"notes": ["The remaining notes are on the crystal's structure and ground state.", "Another structure of this formula, one from our own calculations in space group C2/m too but with its atoms arranged differently, lies 97 meV per atom below the crystal.", "The magnetic order is undecided, since the lowest states are too close to rank with confidence.", "The gap depends on the order: in r²SCAN+U+rVV10 and on the same k-points, another state, with opposed spins and no net moment, has a gap that is 0.24 eV wider."]}, "run_times": {"this_property": ["Our DFT code, r²SCAN+U+rVV10 single point with density of states (8 atoms, 180 k-points, 1,859-point k-mesh for the density of states, spin-polarised): 38 s on 16 vCPUs (Intel Xeon)."]}}